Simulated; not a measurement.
{"formula": "YPt2GeSi", "space_group": "P4/nmm", "property": "plasma frequency and Fermi velocity", "method": {"name": "r²SCAN", "program": "The DFT code and BoltzTraP2 26.3.1", "known_error": "In our tests on 28 metals, its plasma frequencies missed the measured ones by 13% in the median and were mostly too high, most of all in the magnets Fe and FeSn, at 1.7 and 2.6 times the measured."}, "notes": ["BoltzTraP2 interpolated the bands from 720 irreducible k-points. The sums over the Fermi surface are at 300 K, without spin–orbit coupling. The plasma frequency is Drude's, unscreened. All electrons are taken to have one mean free path λ, which isn't calculated. Correlations that make electrons heavier are left out."], "caution": "The crystal's structure or ground state is in some doubt; see the notes after the results.", "values": {"plasma_frequency_eV": 4.84, "rms_fermi_velocity_1e5_m_per_s": 5.83, "resistivity_times_mean_free_path_1e-16_ohm_m2": 12.8, "lowest_plasma_frequency_eV": 3.91, "highest_plasma_frequency_eV": 5.24, "resistivity_times_mean_free_path_along_best_axis_1e-16_ohm_m2": 10.9, "resistivity_times_mean_free_path_along_worst_axis_1e-16_ohm_m2": 20.0}, "structure": {"origin_choice": 2, "cell": {"a": 4.221, "c": 9.98}, "sites": [["Y", "2c", 0.25, 0.25, 0.2564], ["Pt", "2a", 0.75, 0.25, 0], ["Pt", "2c", 0.25, 0.25, 0.6165], ["Ge", "2c", 0.25, 0.25, 0.8616], ["Si", "2b", 0.75, 0.25, 0.5]], "relaxed_in": "r²SCAN", "starting_structure": "a calculated one from the Open Quantum Materials Database"}, "ground_state": {"method": "r²SCAN", "program": "dft", "energy_above_hull_meV_per_atom": 11, "magnetic_order": "none"}, "notes_on_the_results": {"notes": ["The plasma frequency is 5.24 eV in the ab plane and 3.91 along c, with a root mean square of 4.84. On their own k-mesh, these sums have 0.47 states per eV and atom at the Fermi level.", "The resistivity times λ is 10.9 × 10⁻¹⁶ Ω m² in the ab plane and 20.0 along c, with a harmonic mean of 12.8.", "The remaining notes are on the crystal's structure and ground state.", "Another structure of this formula, one from OQMD in space group P4/nmm too but with its atoms arranged differently, lies 11 meV per atom below the crystal."]}, "run_times": {"this_property": ["r²SCAN single point with band energies (10 atoms, 256 k-points, bands at 50 k-points): 17 s on 4 vCPUs (Intel Xeon).", "r²SCAN single point with band energies, 6 runs (10 atoms, 256 k-points): from 9 s (bands at 126 k-points) to 15 s (bands at 288 k-points) on 16 vCPUs, summing to 71 s.", "BoltzTraP2, band interpolation and Boltzmann transport, 4 runs (10 atoms, 6 bands): from 4 s (50 irreducible k-points) to 8 s (720 irreducible k-points) on 4 vCPUs (AMD EPYC), summing to 22 s.", "Together these used 22 vCPU-minutes."]}}